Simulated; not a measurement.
{"formula": "Ba3Rh2Hg2", "space_group": "C2/m", "property": "optical response and colour of a metal", "method": {"name": "r²SCAN", "program": "dft", "known_error": "In our tests on 21 metals, its reflectance near 633 nm missed the measured one by 4 percentage points in the median, but by 19 to 28 in copper, TiN and AuAl₂, and in an earlier test by 38 in VN."}, "notes": ["The spectrum is that of independent particles, without local fields or spin–orbit coupling. The free electrons' damping isn't calculated, but taken as 0.1 eV. The transitions between bands are smeared by 0.1 eV, and their lifetimes, which would smooth peaks and dips, are left out.", "A reflectance is a flat surface's at normal incidence, and the colour is that of its mirror reflection in daylight. They and ε are means over polarisations. The film is free-standing and has that mean ε, and the sunlight is AM1.5G. The sphere is far smaller than the wavelength, and a value for a range is a mean over photon energy.", "The lowest plasmon is taken as the first energy at which ε₁ rises through zero with an ε₂ under 2, or under 5 if that zero is sharp. The strongest peak of energy loss can lie far higher."], "structure": {"cell": {"a": 12.292, "b": 4.45, "c": 9.056, "beta": 115.17}, "sites": [["Ba", "2a", 0, 0, 0], ["Ba", "4i", 0.1939, 0, 0.6702], ["Rh", "4i", 0.2974, 0, 0.0545], ["Hg", "4i", 0.4822, 0, 0.6834]], "relaxed_in": "r²SCAN", "starting_structure": "a calculated one from the Alexandria database"}, "values": {"unscreened_plasma_energy_of_free_electrons_eV": 2.2, "least_unscreened_plasma_energy_over_polarisations_eV": 2.08, "polarisation_of_plasmon_and_onset": "in the direction in which the crystal conducts best", "lowest_plasmon_eV": 7.25, "interband_onset_eV": null, "reflectance_percent": {"450 nm": 45, "550 nm": 48, "633 nm": 49, "650 nm": 48}, "permittivity_at_633_nm": {"ε1": 1.2, "ε2": 16}, "interband_ε2": {"0.5 eV": 40, "0.75 eV": 30, "1 eV": 26, "1.25 eV": 17, "1.5 eV": 15, "2 eV": 16, "3 eV": 9.4, "5 eV": 4.3}, "colour_CIELAB": {"L*": 75, "a*": 0, "b*": 2, "C*": 2}, "sunlight_absorbed_by_an_opaque_piece_percent": 50, "daylight_through_a_10_nm_film_percent": 32, "width_of_hyperbolic_range_eV": 0.0, "absorption_of_a_small_sphere_in_water_um2_per_um3": {"400 to 700 nm": 21, "700 to 1350 nm": 7.9}, "mean_interband_ε2_from_800_to_2500_nm": 24}, "ground_state": {"method": "r²SCAN", "program": "dft", "energy_above_hull_meV_per_atom": 0, "magnetic_order": "none"}, "notes_on_the_results": {"notes": ["The free electrons' plasma energy is 2.20 eV (2.4 at 41° from a, 2.1 at 16° from c and 2.1 along b). The plasmon is given for light polarised in the direction in which the crystal conducts best. That polarisation's ε₁ first rises through zero at 0.60 eV, but with an ε₂ of 33 that is too damped to count as a plasmon. The lowest zero that is sharp, or has little loss, is the plasmon at 7.25 eV.", "For light polarised in the direction in which the crystal conducts best, the ε₂ of the transitions between bands is already over 1 at 0.3 eV, the lowest energy that is looked at, so no onset is given. A clear window, in which it stays under 1 just above the plasmon, is looked for only where the plasmon lies under 5 eV.", "At 633 nm, by axis, ε is −2.3 + 17i along b, 1.6 + 20i at 48° from a and 4.2 + 12i at 23° from c. Depending on the polarisation, the reflectance runs from 40 to 54%, a contrast of 14 points.", "The absorption of a small sphere of it in water has no strong, clear peak between 0.5 and 5 eV, but rises to 90 μm² per μm³ by 5 eV. The sphere's plasmon needs ε₁ near −3.5 and a small ε₂.", "From 5.20 eV to 7.29 eV, ε₁ is negative for one polarisation and positive for another, and that is the widest of several such stretches. But to count as hyperbolic it has to be larger in size than ε₂ in both, and no such range is 0.05 eV wide. Within that stretch it comes nearest at 5.72 eV, where ε is −1.4 + 3.4i at 11° from c and 0.63 + 3.0i along b."]}, "run_times": {"this_property": ["r²SCAN single point with independent-particle optics (7 atoms, 288 k-points, 139 bands, k·p interpolation between the k-points): 3.2 min on 4 vCPUs (Intel Xeon)."]}}